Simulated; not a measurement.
{"fragment": "I2", "formula": "I2", "face": "CoSi₂(111)", "about": "Part of a network of reactions for the thermal atomic layer deposition of CoSi2 on itself. The slab was cut from the crystal at rev-vdW-DF2's lattice (a = 5.349 Å), and is 10.7 Å thick, with its lowest 50% of atoms held and Si outermost. In rev-vdW-DF2 it had the lowest surface energy of 18 endings of 9 low-index faces that aren't polar, each in its smallest cell, at chemical potentials midway between those of the film's equilibria with its two neighbouring solids. In rev-vdW-DF2's tests of this slab with Cl, CO and an adatom, a finer k-mesh than the energies' moved an energy of adsorption by up to 0.02 eV (1.6%), a wider cell (where the site was the same) by 0.01 eV (1.2%), and more held layers by 0.09 eV (7.5%), where the percentages are of those energies' mean size.", "method": "Plane-wave PAW DFT. rev-vdW-DF2 made the structures and vibrations, from starts that learned potentials proposed, and r²SCAN+rVV10, optB88-vdW and RPBE are single points on those structures. optB88-vdW is close kin to rev-vdW-DF2, so their agreement shows little, and RPBE has no dispersion, so it binds large fragments too weakly. A star marks what is adsorbed. Each fragment is alone in its cell on a clean face, where a film that grows is crowded and rough. Energies are electronic, with no zero-point energy unless they say so. The slab is Co36Si72, with its lowest 54 atoms held, in a cell of 1.12 nm² by 30 Å, with a dipole correction. Its k-mesh is 2×2 shifted for structures and 3×3 shifted for energies, which are extrapolated from a Gaussian smearing of 0.2 eV. Each energy had a search for lower electronic states. rev-vdW-DF2's also tested for a magnet, and the other methods have spin only where it found one. Free molecules and solids were relaxed in rev-vdW-DF2 too, in cells and meshes of their own, and each method has one cutoff for them and the slab. Atoms count as bonded within 1.22 times the sum of their covalent radii plus 0.1 Å, and hollows of different stacking aren't told apart. Wavenumbers are with the slab held still, so by the reduced mass the stretch of a bond to one of its atoms is too low, by up to about half where that atom is much the lighter.", "search": "The learned potential PET-MAD relaxed 40 starts, which were made by docking it at random sites. It then tried 16 changes to the lowest. Another learned potential relaxed 48 more starts. DFT relaxed 5 of the proposed structures.", "known_errors": ["Against 9 binding energies of H, O and small molecules on Ru, Rh and Ir, derived from measurements, the mean absolute error was 0.33 eV (29% of the mean size) in rev-vdW-DF2, 0.49 (43%) in r²SCAN+rVV10, 0.33 (29%) in optB88-vdW and 0.29 (25%) in RPBE. In rev-vdW-DF2, all of them were too strong. RPBE's error is mostly that of NH₃ and two alkanes, which it binds too weakly or not at all. In rev-vdW-DF2, 7 differences between them of over 0.2 eV (0.61 on average) were 25% off, and 100% had the right sign. So rev-vdW-DF2 missed our pass mark (0.2 eV and 25%, with differences under 50% off and 85% right in sign). Trends between faces are barely tested. No measured case had a halogen, a precursor or a large ligand, or was on Mo or a compound.", "A random 75 early fragments were searched again, about three times as hard and from another seed. In rev-vdW-DF2 that found a state over 0.1 eV lower (3% of a mean formation energy) in 6 of them, by at most 0.8 eV. The larger ones among them had had about 50 to 65 starts on PET-MAD, where later ones have 112."], "first_starts_that_became_something_else_on_PET-MAD": {"2 I*": 28}, "adsorption_energy_eV": {"reaction": "I2(g) → I2*", "rev-vdW-DF2": -1.12, "r²SCAN+rVV10": -1.2, "optB88-vdW": -1.13, "RPBE": -0.55, "range": "0.65 eV, 65% of their mean size (0.08 eV without RPBE)", "signs": "agree"}, "formation_energy_eV": {"reaction": "2 HI(g) → I2* + H2(g)", "rev-vdW-DF2": -1.1, "r²SCAN+rVV10": -1.11, "optB88-vdW": -1.17, "RPBE": -0.47, "range": "0.70 eV, 73% of their mean size (0.07 eV without RPBE)", "signs": "agree"}, "desorption": {"about": "Whole, by detailed balance with an ideal gas, assuming that every collision sticks with no barrier, on 15 sites a nm². It may react sooner. The adsorbate's atoms vibrate harmonically on a rigid slab, with imaginary modes and those under 50 cm⁻¹ raised to that, which understates the entropy of what is loosely bound.", "°C": [200, 300, 400], "rev-vdW-DF2_zero_point_change_on_adsorbing_eV": 0.01, "free_energy_of_adsorption_at_10_Pa_eV": {"rev-vdW-DF2": [0.04, 0.27, 0.5], "r²SCAN+rVV10": [-0.05, 0.18, 0.41], "optB88-vdW": [0.03, 0.26, 0.49], "RPBE": [0.61, 0.84, 1.07]}, "log10_rate_constant_per_s": {"rev-vdW-DF2": [4.1, 6.0, 7.4], "r²SCAN+rVV10": [3.2, 5.3, 6.7], "optB88-vdW": [4.0, 5.9, 7.3], "RPBE": [10.2, 11.0, 11.6], "range": [7.0, 5.7, 4.9], "range_without_RPBE": [0.9, 0.7, 0.7]}}, "in_rev-vdW-DF2": {"bonded": "I to 1 Co and 1 Si", "bonds_to_the_slab_Å": {"I2–Si(s)": [2.61], "I2–Co(s)": [2.93]}, "own_bonds_Å": {"I1–I2": 2.99}, "bader_charge_e": -0.36, "bader_charges_e": {"I1": -0.28, "I2": -0.08}, "work_function_eV": {"clean": 5.15, "with_it": 5.92}, "d_band_centre_of_the_bonded_atoms_when_clean_eV": -1.26, "largest_move_of_a_slab_atom_Å": 0.06, "wavenumbers_cm-1": "9 11 36 39 98 120", "structure_Å": "I1 0.00 0.00 4.44; I2 1.68 0.96 2.15; Co(s) 2.41 1.37 -0.65; Si(s) 0.45 0.24 -0.03"}, "doubts": ["Some of these results are doubtful; see the notes after them."], "notes_on_the_results": {"doubts": ["In DFT 2 of its 5 starts didn't stay whole, and the lowest of those became 2 I*, so this minimum may be a high and short-lived one, whose energy is no guide to how strongly the face binds it."]}, "run_times": ["a search for a fragment's poses with the learned potential PET-MAD (110 atoms): 296 s on 16 vCPUs (AMD EPYC).", "relaxations with a learned potential, and not DFT (110 atoms): 7 s on one shared H100.", "rev-vdW-DF2 relaxation of a slab, 6 runs (108 to 110 atoms): 32 to 344 s each on 16 vCPUs (AMD EPYC).", "rev-vdW-DF2 single point on a slab, with a search for lower electronic states, 3 runs (108 to 110 atoms): 27 to 445 s each on 16 vCPUs (AMD EPYC).", "r²SCAN+rVV10 single point on a slab, with a search for lower electronic states, 2 runs (108 to 110 atoms): 159 to 191 s each on 16 vCPUs (AMD EPYC).", "optB88-vdW single point on a slab, with a search for lower electronic states, 2 runs (108 to 110 atoms): 43 to 110 s each on 16 vCPUs (AMD EPYC).", "RPBE single point on a slab, with a search for lower electronic states, 2 runs (108 to 110 atoms): 38 to 79 s each on 16 vCPUs (AMD EPYC).", "rev-vdW-DF2 force constants of an adsorbate by finite differences in the DFT code (110 atoms): 291 s on 16 vCPUs (AMD EPYC)."]}